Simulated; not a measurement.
{"formula": "ZnBeSe2", "space_group": "I-42d", "property": "elastic stiffness", "method": {"name": "r²SCAN, from the stresses under strains of about 1% with the atoms relaxed, at 0 K", "program": "dft", "known_error": "In our tests of r²SCAN on semiconductors and insulators without moments, the bulk modulus was typically 6% from the measured one (167 crystals), and the shear modulus 4%, mostly too high (57)."}, "notes": ["The constants are the independent ones, in Voigt's notation, with x along a and y in the plane of a and b.", "The first three moduli are a polycrystal's, as Hill's means of Reuss's and Voigt's bounds, and they give the sound speeds and the Debye temperature. The hydrostatic bulk modulus is a single crystal's, in the limit of zero pressure. The minimum conductivity is Cahill's estimate of what vibrations alone would carry in the same solid fully disordered, at high temperature, and isn't the crystal's.", "An elastically stable crystal can still have unstable vibrations.", "The remaining notes are on the crystal's structure and ground state.", "The gap in r²SCAN is typically 20 to 30% too narrow, by our tests."], "values": {"bulk_modulus_GPa": 72.1, "shear_modulus_GPa": 41.4, "young_modulus_GPa": 104, "poisson_ratio": 0.26, "elastically_stable": true, "elastic_constants_GPa": {"C11": 111, "C12": 53.9, "C13": 53.4, "C33": 106, "C44": 53.7, "C66": 54.3}, "density_g_per_cm3": 4.88, "hydrostatic_bulk_modulus_GPa": 72.1, "bulk_modulus_bounds_GPa": [72.1, 72.2], "shear_modulus_bounds_GPa": [39.3, 43.5], "universal_anisotropy_index": 0.54, "bulk_over_shear_modulus": 1.74, "young_moduli_along_x_y_z_GPa": [75.7, 75.7, 71.1], "linear_compressibilities_along_x_y_z_per_TPa": [4.45, 4.45, 4.97], "longitudinal_sound_speed_km_per_s": 5.11, "transverse_sound_speed_km_per_s": 2.91, "mean_sound_speed_km_per_s": 3.24, "debye_temperature_K": 356, "minimum_lattice_thermal_conductivity_W_per_m_K": 0.83}, "structure": {"cell": {"a": 5.434, "c": 10.708}, "sites": [["Zn", "4a", 0, 0, 0], ["Be", "4b", 0, 0, 0.5], ["Se", "8d", 0.2813, 0.25, 0.125]], "relaxed_in": "r²SCAN", "starting_structure": "a calculated one, made by putting other elements into a structure from the Materials Project or the Crystallography Open Database and relaxing it with the learned potential PET-OMat"}, "ground_state": {"method": "r²SCAN", "program": "dft", "energy_above_hull_meV_per_atom": 10, "magnetic_order": "none"}, "run_times": {"this_property": ["r²SCAN relaxation in a fixed cell for the elastic constants, 2 runs (8 atoms, 147 k-points): 12 s (4 steps) and 20 s (5 steps) on 16 vCPUs (AMD EPYC).", "r²SCAN relaxation in a fixed cell for the elastic constants, 2 runs (8 atoms, 147 k-points, 5 steps): 28 to 36 s each on 4 vCPUs (AMD EPYC).", "Together these used 13 vCPU-minutes."]}}